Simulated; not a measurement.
{"formula": "HfPd8Sb2", "space_group": "Immm", "property": "relaxed structure and formation energy", "method": {"name": "r²SCAN", "program": "dft", "known_error": "On alloys and other crystals with few anions or none in our tests, it missed measured formation enthalpies by 0.05 eV per atom and volumes by 1.5% on average. Its competing phases and elements may have used any of our builds. Put on one zero, their energies agreed within 0.13 meV per atom in nine of ten, but about one magnetic run in fifty ended in another state."}, "notes": ["A learned potential took the relaxation's first steps, and DFT finished it. No distortion of lower symmetry was looked for, except any that an order of spins or orbitals brings, so the crystal may be unstable against one.", "The values with spin–orbit coupling rest on a further run, with no atom moved. All the others leave it out.", "The hull is built from a list of measured and predicted phases of these elements, in the same method. Most of those were relaxed by a learned potential and then loosely by DFT, which in a few left the potential's cell as it was.", "In our tests the cohesive energies of 22 transition metals missed by 0.4 eV per atom on average, and a compound carries its elements' errors in proportion.", "The states at the Fermi level are averaged over about 0.1 eV.", "A label such as Pd1 counts that element's sites, in the structure's order.", "The formation energy is relative to hcp Hf, fcc Pd (ferromagnetic in r²SCAN, unlike the real metal; the moments lower that metal by about 10 meV per Pd atom) and rhombohedral Sb.", "Our list of phases has no other structure of this formula, so none was compared."], "structure": {"cell": {"a": 3.998, "b": 7.509, "c": 12.406}, "sites": [["Hf", "2a", 0, 0, 0], ["Pd", "4h", 0, 0.2232, 0.5], ["Pd", "4j", 0.5, 0, 0.1497], ["Pd", "8l", 0, 0.2618, 0.1655], ["Sb", "4i", 0, 0, 0.3298]], "relaxed_in": "r²SCAN", "before_relaxation": {"source": "a calculated one from the Alexandria database", "space_group": "Immm", "cell": {"a": 4.038, "b": 7.556, "c": 12.507}, "sites": [["Hf", "2a", 0, 0, 0], ["Pd", "4h", 0, 0.2222, 0.5], ["Pd", "4j", 0.5, 0, 0.1491], ["Pd", "8l", 0, 0.2623, 0.1655], ["Sb", "4i", 0, 0, 0.3296]]}}, "values": {"formation_energy_eV_per_atom": -0.573, "energy_above_hull_meV_per_atom": 33, "cohesive_energy_eV_per_atom": 4.6, "band_gap_eV": 0.0, "states_at_fermi_level_per_eV_per_atom": 0.34, "unenhanced_sommerfeld_coefficient_mJ_per_K2_per_mol_of_atoms": 0.8, "density_g_per_cm3": 11.35, "volume_Å3_per_atom": 16.93, "magnetic_order": "none", "formation_energy_with_spin_orbit_eV_per_atom": -0.568, "band_gap_with_spin_orbit_eV": 0.0, "states_at_fermi_level_with_spin_orbit_per_eV_per_atom": 0.33, "dimensions_of_bonding": 3, "is_polar": false, "nearest_neighbours_Å": {"Pd–Sb": 2.68, "Hf–Pd": 2.73}, "neighbours": {"Hf": "12 Pd (4 at 2.73, 4 at 2.84 and 4 at 2.88 Å) [cuboctahedron]", "Pd1": "2 Sb at 2.70 Å, 7 Pd (2 at 2.79, 4 at 2.87 and 1 at 3.35 Å) and 2 Hf at 2.88 Å", "Pd2": "2 Hf at 2.73 Å, 8 Pd (2 at 2.79, 4 at 2.81 and 2 at 2.91 Å) and 2 Sb at 3.00 Å [cuboctahedron]", "Pd3": "3 Sb (2 at 2.68 and 1 at 2.83 Å), 7 Pd at 2.81 to 2.91 Å and 1 Hf at 2.84 Å", "Sb": "10 Pd at 2.68 to 3.00 Å"}, "shortest_distances_of_other_pairs_Å": {"Hf–Hf": 4.0, "Sb–Sb": 4.0}, "lowest_mixture_of_other_formulas": [{"formula": "Pd8Sb3", "space_group": "R-3c", "share_of_atoms": 0.5, "formation_energy_eV_per_atom": -0.45, "structure_is_from": "the Materials Project"}, {"formula": "HfPd3", "space_group": "P6_3/mmc", "share_of_atoms": 0.364, "formation_energy_eV_per_atom": -0.881, "structure_is_from": "the Materials Project"}, {"formula": "Pd2Sb", "space_group": "Cmc2_1", "share_of_atoms": 0.136, "formation_energy_eV_per_atom": -0.446, "structure_is_from": "the Materials Project"}], "energy_above_that_mixture_meV_per_atom": 33}, "notes_on_the_results": {"notes": ["No lower state came from starting with parallel spins."]}, "run_times": {"relaxation_and_ground_state": ["The learned potential PET-MAD, first guess at the structure, which DFT may not use (11 atoms): 19 s on 4 vCPUs (AMD EPYC).", "r²SCAN single point, 4 runs (11 atoms): from 12 s (192 k-points, light settings) to 21 s (192 k-points, spin-polarised, light settings) on 4 vCPUs (AMD EPYC), summing to 65 s.", "r²SCAN single point (11 atoms, 540 k-points): 10 s on 16 vCPUs (AMD EPYC).", "r²SCAN relaxation (11 atoms, 225 k-points, 5 steps): 13 s on 16 vCPUs (AMD EPYC).", "r²SCAN single point with band energies (11 atoms, 240 k-points, bands at 192 k-points): 18 s on 16 vCPUs (AMD EPYC).", "r²SCAN single point with density of states (11 atoms, 135 k-points, 1,080-point k-mesh for the density of states): 11 s on 16 vCPUs (AMD EPYC).", "r²SCAN+SOC single point with density of states (11 atoms, 135 k-points, 1,080-point k-mesh for the density of states): 38 s on 16 vCPUs (AMD EPYC).", "Together these used 30 vCPU-minutes."]}}